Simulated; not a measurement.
{"material": "Ga in Ti", "family": "solutes and basal stacking faults in ruthenium and titanium", "design": {"metal": "Ti", "solute": "Ga"}, "subject": "A solute's effect on the basal stacking fault I₂ of an hcp metal", "method": "The DFT code: r²SCAN with PAW at 420 eV and Gaussian smearing of 0.2 eV, extrapolated to none. Periodic stacks of six basal layers of four atoms, with and without the intrinsic fault I₂, have their atoms relaxed in a fixed cell, on a mesh of 17×17×6 k-points in Ru and 15×15×6 in Ti. A solute's volume comes from the stress in a crystal of 96 atoms, which the learned potential PET-OMat (for Ru) or PET-MAD (for Ti) relaxes first. V, Cr, Mn, Fe and Co are given a starting spin. If that potential finds that a rattle lowers any stack with the solute, all four start from its rattled minima, on a coarser mesh.", "check_against_measurements": {"summary": "No measured slope was found for any hcp metal, so the checks are on others. Five solutes' slopes in Cu and Ag were off by 60% of their size, and the ratio between two pure fcc metals' faults by about 30%. A sixth slope, of Mg in Al (Kritzinger 1967), whose measured change is within its own error, was missed by 36 mJ/m² for each at.%. The one hcp metal with a measured fault, Co, came out with the wrong sign (−75 mJ/m², against 27, Korner 1983), and so isn't offered.", "properties": {"slope of the stacking-fault energy": {"bar": "unchecked", "least_change_taken_as_resolved": "20 mJ/m² per at.%"}}}, "limits": "All is at 0 K. The solute takes the place of a metal atom and lies at random, so it doesn't gather at the fault, and whether it would dissolve or precipitate isn't tested. Each solute has six images of itself two bond lengths away in its layer, with their spins parallel, and the slope is that between 0 and 4.2 at.%. A solute with spin starts from one state in each cell, and no lower one is sought.", "values": [{"property": "volume that one dissolved atom adds", "value": -3.823, "unit": "Å³"}, {"property": "stacking-fault energy of the pure metal", "value": 349.498, "unit": "mJ/m²"}, {"property": "slope of the stacking-fault energy", "value": -19.811, "unit": "mJ/m² per at.%"}], "report": "Ti is hcp here, with a = 2.935 Å, c = 4.637 Å and a bulk modulus of 118 GPa.\nIn the grain, Ga (in place of one Ti, 12 neighbours at 2.83–2.90 Å and the next at 4.16) changes the volume by -3.82 Å³, or -22% of one Ti atom's. The learned potential PET-MAD relaxed that cell, and r²SCAN relaxed it further.\nAt 0 K, the intrinsic stacking fault of pure Ti costs 349.5 mJ/m². With Ga as a quarter of the first, second or third layer from the fault, it costs 209.4, 245.5 or 345.9. Their mean, 267.0, stands for a random solution of 4.2 at.%, at that solution's own volume, so each at.% changes the fault's energy by -19.81 mJ/m².", "cells": [{"cell": "clean grain", "k_mesh": [5, 5, 4], "energy_eV": -240419.26746947475, "stress_GPa": [[-0.0823, -0.0, 0.0], [-0.0, -0.0823, 0.0], [0.0, 0.0, -0.0944]], "total_site_moment_bohr_magnetons": 0.0, "start_made_by": "the ideal lattice", "start_angstrom": {"symbols": ["Ti", "Ti", "Ti", "Ti", "Ti", "Ti", "Ti", "Ti", "Ti", "Ti", "Ti", "Ti", "Ti", "Ti", "Ti", "Ti", "Ti", "Ti", "Ti", "Ti", "Ti", "Ti", "Ti", "Ti", "Ti", "Ti", "Ti", "Ti", "Ti", "Ti", "Ti", "Ti", "Ti", "Ti", "Ti", "Ti", "Ti", "Ti", "Ti", "Ti", "Ti", "Ti", "Ti", "Ti", "Ti", "Ti", "Ti", "Ti", "Ti", "Ti", "Ti", "Ti", "Ti", "Ti", "Ti", "Ti", "Ti", "Ti", "Ti", "Ti", "Ti", "Ti", "Ti", "Ti", "Ti", "Ti", "Ti", "Ti", "Ti", "Ti", "Ti", "Ti", "Ti", "Ti", "Ti", "Ti", "Ti", "Ti", "Ti", "Ti", "Ti", "Ti", "Ti", "Ti", "Ti", "Ti", "Ti", "Ti", "Ti", "Ti", "Ti", "Ti", "Ti", "Ti", "Ti", "Ti"], "cell": [[11.7404, 0.0, 0.0], [-5.8702, 10.167485, 0.0], [0.0, 0.0, 13.9107]], "positions": [[0.0, 0.0, 0.0], [0.0, 1.694581, 2.31845], [0.0, 0.0, 4.6369], [0.0, 1.694581, 6.95535], [0.0, 0.0, 9.2738], [0.0, 1.694581, 11.59225], [-1.46755, 2.541871, 0.0], [-1.46755, 4.236452, 2.31845], [-1.46755, 2.541871, 4.6369], [-1.46755, 4.236452, 6.95535], [-1.46755, 2.541871, 9.2738], [-1.46755, 4.236452, 11.59225], [-2.9351, 5.083742, 0.0], [-2.9351, 6.778323, 2.31845], [-2.9351, 5.083742, 4.6369], [-2.9351, 6.778323, 6.95535], [-2.9351, 5.083742, 9.2738], [-2.9351, 6.778323, 11.59225], [-4.40265, 7.625613, 0.0], [-4.40265, 9.320194, 2.31845], [-4.40265, 7.625613, 4.6369], [-4.40265, 9.320194, 6.95535], [-4.40265, 7.625613, 9.2738], [-4.40265, 9.320194, 11.59225], [2.9351, 0.0, 0.0], [2.9351, 1.694581, 2.31845], [2.9351, 0.0, 4.6369], [2.9351, 1.694581, 6.95535], [2.9351, 0.0, 9.2738], [2.9351, 1.694581, 11.59225], [1.46755, 2.541871, 0.0], [1.46755, 4.236452, 2.31845], [1.46755, 2.541871, 4.6369], [1.46755, 4.236452, 6.95535], [1.46755, 2.541871, 9.2738], [1.46755, 4.236452, 11.59225], [0.0, 5.083742, 0.0], [0.0, 6.778323, 2.31845], [0.0, 5.083742, 4.6369], [0.0, 6.778323, 6.95535], [0.0, 5.083742, 9.2738], [0.0, 6.778323, 11.59225], [-1.46755, 7.625613, 0.0], [-1.46755, 9.320194, 2.31845], [-1.46755, 7.625613, 4.6369], [-1.46755, 9.320194, 6.95535], [-1.46755, 7.625613, 9.2738], [-1.46755, 9.320194, 11.59225], [5.8702, 0.0, 0.0], [5.8702, 1.694581, 2.31845], [5.8702, 0.0, 4.6369], [5.8702, 1.694581, 6.95535], [5.8702, 0.0, 9.2738], [5.8702, 1.694581, 11.59225], [4.40265, 2.541871, 0.0], [4.40265, 4.236452, 2.31845], [4.40265, 2.541871, 4.6369], [4.40265, 4.236452, 6.95535], [4.40265, 2.541871, 9.2738], [4.40265, 4.236452, 11.59225], [2.9351, 5.083742, 0.0], [2.9351, 6.778323, 2.31845], [2.9351, 5.083742, 4.6369], [2.9351, 6.778323, 6.95535], [2.9351, 5.083742, 9.2738], [2.9351, 6.778323, 11.59225], [1.46755, 7.625613, 0.0], [1.46755, 9.320194, 2.31845], [1.46755, 7.625613, 4.6369], [1.46755, 9.320194, 6.95535], [1.46755, 7.625613, 9.2738], [1.46755, 9.320194, 11.59225], [8.8053, 0.0, 0.0], [8.8053, 1.694581, 2.31845], [8.8053, 0.0, 4.6369], [8.8053, 1.694581, 6.95535], [8.8053, 0.0, 9.2738], [8.8053, 1.694581, 11.59225], [7.33775, 2.541871, 0.0], [7.33775, 4.236452, 2.31845], [7.33775, 2.541871, 4.6369], [7.33775, 4.236452, 6.95535], [7.33775, 2.541871, 9.2738], [7.33775, 4.236452, 11.59225], [5.8702, 5.083742, 0.0], [5.8702, 6.778323, 2.31845], [5.8702, 5.083742, 4.6369], [5.8702, 6.778323, 6.95535], [5.8702, 5.083742, 9.2738], [5.8702, 6.778323, 11.59225], [4.40265, 7.625613, 0.0], [4.40265, 9.320194, 2.31845], [4.40265, 7.625613, 4.6369], [4.40265, 9.320194, 6.95535], [4.40265, 7.625613, 9.2738], [4.40265, 9.320194, 11.59225]]}, "relaxed_by_dft_angstrom": {"symbols": ["Ti", "Ti", "Ti", "Ti", "Ti", "Ti", "Ti", "Ti", "Ti", "Ti", "Ti", "Ti", "Ti", "Ti", "Ti", "Ti", "Ti", "Ti", "Ti", "Ti", "Ti", "Ti", "Ti", "Ti", "Ti", "Ti", "Ti", "Ti", "Ti", "Ti", "Ti", "Ti", "Ti", "Ti", "Ti", "Ti", "Ti", "Ti", "Ti", "Ti", "Ti", "Ti", "Ti", "Ti", "Ti", "Ti", "Ti", "Ti", "Ti", "Ti", "Ti", "Ti", "Ti", "Ti", "Ti", "Ti", "Ti", "Ti", "Ti", "Ti", "Ti", "Ti", "Ti", "Ti", "Ti", "Ti", "Ti", "Ti", "Ti", "Ti", "Ti", "Ti", "Ti", "Ti", "Ti", "Ti", "Ti", "Ti", "Ti", "Ti", "Ti", "Ti", "Ti", "Ti", "Ti", "Ti", "Ti", "Ti", "Ti", "Ti", "Ti", "Ti", "Ti", "Ti", "Ti", "Ti"], "cell": [[11.7404, 0.0, 0.0], [-5.8702, 10.167485, 0.0], [0.0, 0.0, 13.9107]], "positions": [[-0.0, -0.0, -0.0], [0.0, 1.694581, 2.31845], [-0.0, -0.0, 4.6369], [0.0, 1.694581, 6.95535], [-0.0, -0.0, 9.2738], [0.0, 1.694581, 11.59225], [-1.46755, 2.541871, -0.0], [-1.46755, 4.236452, 2.31845], [-1.46755, 2.541871, 4.6369], [-1.46755, 4.236452, 6.95535], [-1.46755, 2.541871, 9.2738], [-1.46755, 4.236452, 11.59225], [-2.9351, 5.083742, -0.0], [-2.9351, 6.778323, 2.31845], [-2.9351, 5.083742, 4.6369], [-2.9351, 6.778323, 6.95535], [-2.9351, 5.083742, 9.2738], [-2.9351, 6.778323, 11.59225], [-4.40265, 7.625613, -0.0], [-4.40265, 9.320194, 2.31845], [-4.40265, 7.625613, 4.6369], [-4.40265, 9.320194, 6.95535], [-4.40265, 7.625613, 9.2738], [-4.40265, 9.320194, 11.59225], [2.9351, -0.0, -0.0], [2.9351, 1.694581, 2.31845], [2.9351, -0.0, 4.6369], [2.9351, 1.694581, 6.95535], [2.9351, -0.0, 9.2738], [2.9351, 1.694581, 11.59225], [1.46755, 2.541871, -0.0], [1.46755, 4.236452, 2.31845], [1.46755, 2.541871, 4.6369], [1.46755, 4.236452, 6.95535], [1.46755, 2.541871, 9.2738], [1.46755, 4.236452, 11.59225], [-0.0, 5.083742, -0.0], [-0.0, 6.778323, 2.31845], [-0.0, 5.083742, 4.6369], [-0.0, 6.778323, 6.95535], [-0.0, 5.083742, 9.2738], [-0.0, 6.778323, 11.59225], [-1.46755, 7.625613, -0.0], [-1.46755, 9.320194, 2.31845], [-1.46755, 7.625613, 4.6369], [-1.46755, 9.320194, 6.95535], [-1.46755, 7.625613, 9.2738], [-1.46755, 9.320194, 11.59225], [5.8702, -0.0, -0.0], [5.8702, 1.694581, 2.31845], [5.8702, -0.0, 4.6369], [5.8702, 1.694581, 6.95535], [5.8702, -0.0, 9.2738], [5.8702, 1.694581, 11.59225], [4.40265, 2.541871, -0.0], [4.40265, 4.236452, 2.31845], [4.40265, 2.541871, 4.6369], [4.40265, 4.236452, 6.95535], [4.40265, 2.541871, 9.2738], [4.40265, 4.236452, 11.59225], [2.9351, 5.083742, -0.0], [2.9351, 6.778323, 2.31845], [2.9351, 5.083742, 4.6369], [2.9351, 6.778323, 6.95535], [2.9351, 5.083742, 9.2738], [2.9351, 6.778323, 11.59225], [1.46755, 7.625613, -0.0], [1.46755, 9.320194, 2.31845], [1.46755, 7.625613, 4.6369], [1.46755, 9.320194, 6.95535], [1.46755, 7.625613, 9.2738], [1.46755, 9.320194, 11.59225], [8.8053, -0.0, -0.0], [8.8053, 1.694581, 2.31845], [8.8053, -0.0, 4.6369], [8.8053, 1.694581, 6.95535], [8.8053, -0.0, 9.2738], [8.8053, 1.694581, 11.59225], [7.33775, 2.541871, -0.0], [7.33775, 4.236452, 2.31845], [7.33775, 2.541871, 4.6369], [7.33775, 4.236452, 6.95535], [7.33775, 2.541871, 9.2738], [7.33775, 4.236452, 11.59225], [5.8702, 5.083742, -0.0], [5.8702, 6.778323, 2.31845], [5.8702, 5.083742, 4.6369], [5.8702, 6.778323, 6.95535], [5.8702, 5.083742, 9.2738], [5.8702, 6.778323, 11.59225], [4.40265, 7.625613, -0.0], [4.40265, 9.320194, 2.31845], [4.40265, 7.625613, 4.6369], [4.40265, 9.320194, 6.95535], [4.40265, 7.625613, 9.2738], [4.40265, 9.320194, 11.59225]]}}, {"cell": "grain with one Ga", "site": "in place of one Ti, 12 neighbours at 2.83–2.90 Å and the next at 4.16", "energy_from_the_grain_eV": 0.0, "k_mesh": [5, 5, 4], "energy_eV": -241706.3029444109, "stress_GPa": [[0.2284, -0.0, -0.0], [-0.0, 0.2284, -0.0], [-0.0, -0.0, 0.0957]], "total_site_moment_bohr_magnetons": 0.0, "start_made_by": "relaxation in the learned potential PET-MAD", "start_angstrom": {"symbols": ["Ga", "Ti", "Ti", "Ti", "Ti", "Ti", "Ti", "Ti", "Ti", "Ti", "Ti", "Ti", "Ti", "Ti", "Ti", "Ti", "Ti", "Ti", "Ti", "Ti", "Ti", "Ti", "Ti", "Ti", "Ti", "Ti", "Ti", "Ti", "Ti", "Ti", "Ti", "Ti", "Ti", "Ti", "Ti", "Ti", "Ti", "Ti", "Ti", "Ti", "Ti", "Ti", "Ti", "Ti", "Ti", "Ti", "Ti", "Ti", "Ti", "Ti", "Ti", "Ti", "Ti", "Ti", "Ti", "Ti", "Ti", "Ti", "Ti", "Ti", "Ti", "Ti", "Ti", "Ti", "Ti", "Ti", "Ti", "Ti", "Ti", "Ti", "Ti", "Ti", "Ti", "Ti", "Ti", "Ti", "Ti", "Ti", "Ti", "Ti", "Ti", "Ti", "Ti", "Ti", "Ti", "Ti", "Ti", "Ti", "Ti", "Ti", "Ti", "Ti", "Ti", "Ti", "Ti", "Ti"], "cell": [[11.7404, 0.0, 0.0], [-5.8702, 10.167485, 0.0], [0.0, 0.0, 13.9107]], "positions": [[0.000944, 0.003896, 0.004883], [0.000944, 1.671513, 2.304193], [0.000944, 0.003896, 4.605425], [0.000944, 1.695923, 6.960233], [0.000944, 0.003896, 9.315041], [0.000944, 1.671513, 11.616273], [-1.488031, 2.497305, 0.004883], [-1.460712, 4.226627, 2.315207], [-1.4597, 2.545248, 4.638578], [-1.465974, 4.241179, 6.960233], [-1.4597, 2.545248, 9.281888], [-1.460712, 4.226627, 11.605259], [-2.926707, 5.091939, 0.004883], [-2.943091, 6.794184, 2.315207], [-2.935035, 5.087131, 4.635438], [-2.93312, 6.782352, 6.960233], [-2.935035, 5.087131, 9.285028], [-2.943091, 6.794184, 11.605259], [-4.454388, 7.635186, 0.004883], [-4.425057, 9.337573, 2.304193], [-4.398703, 7.63575, 4.638578], [-4.403918, 9.325368, 6.960233], [-4.398703, 7.63575, 9.281888], [-4.425057, 9.337573, 11.616273], [2.904787, 0.046682, 0.004883], [2.953734, 1.70869, 2.340745], [2.932141, -0.001825, 4.638578], [2.934328, 1.697486, 6.960233], [2.932141, -0.001825, 9.281888], [2.953734, 1.70869, 11.579721], [1.48992, 2.497305, 0.004883], [1.4626, 4.226627, 2.315207], [1.461588, 2.545248, 4.638578], [1.467862, 4.241179, 6.960233], [1.461588, 2.545248, 9.281888], [1.4626, 4.226627, 11.605259], [0.000944, 5.05368, 0.004883], [0.000944, 6.782219, 2.301897], [0.000944, 5.089766, 4.634775], [0.000944, 6.782219, 6.960233], [0.000944, 5.089766, 9.285691], [0.000944, 6.782219, 11.618569], [-1.496015, 7.646489, 0.004883], [-1.481435, 9.325847, 2.315207], [-1.464764, 7.628446, 4.634775], [-1.466203, 9.323128, 6.960233], [-1.464764, 7.628446, 9.285691], [-1.481435, 9.325847, 11.605259], [5.871144, -0.004705, 0.004883], [5.871144, 1.698129, 2.317738], [5.871144, 0.004912, 4.635438], [5.871144, 1.695409, 6.960233], [5.871144, 0.004912, 9.285028], [5.871144, 1.698129, 11.602729], [4.389222, 2.537469, 0.004883], [4.403293, 4.240522, 2.317738], [4.407628, 2.548096, 4.647642], [4.400937, 4.241882, 6.960233], [4.407628, 2.548096, 9.272824], [4.403293, 4.240522, 11.602729], [2.928595, 5.091939, 0.004883], [2.94498, 6.794184, 2.315207], [2.936924, 5.087131, 4.635438], [2.935009, 6.782352, 6.960233], [2.936924, 5.087131, 9.285028], [2.94498, 6.794184, 11.605259], [1.497903, 7.646489, 0.004883], [1.483324, 9.325847, 2.315207], [1.466652, 7.628446, 4.634775], [1.468091, 9.323128, 6.960233], [1.466652, 7.628446, 9.285691], [1.483324, 9.325847, 11.605259], [8.837501, 0.046682, 0.004883], [8.788554, 1.70869, 2.340745], [8.810147, -0.001825, 4.638578], [8.80796, 1.697486, 6.960233], [8.810147, -0.001825, 9.281888], [8.788554, 1.70869, 11.579721], [7.353066, 2.537469, 0.004883], [7.338996, 4.240522, 2.317738], [7.33466, 2.548096, 4.647642], [7.341351, 4.241882, 6.960233], [7.33466, 2.548096, 9.272824], [7.338996, 4.240522, 11.602729], [5.871144, 5.104234, 0.004883], [5.871144, 6.761793, 2.340745], [5.871144, 5.082981, 4.647642], [5.871144, 6.784201, 6.960233], [5.871144, 5.082981, 9.272824], [5.871144, 6.761793, 11.579721], [4.456277, 7.635186, 0.004883], [4.426946, 9.337573, 2.304193], [4.400591, 7.63575, 4.638578], [4.405806, 9.325368, 6.960233], [4.400591, 7.63575, 9.281888], [4.426946, 9.337573, 11.616273]]}, "relaxed_by_dft_angstrom": {"symbols": ["Ga", "Ti", "Ti", "Ti", "Ti", "Ti", "Ti", "Ti", "Ti", "Ti", "Ti", "Ti", "Ti", "Ti", "Ti", "Ti", "Ti", "Ti", "Ti", "Ti", "Ti", "Ti", "Ti", "Ti", "Ti", "Ti", "Ti", "Ti", "Ti", "Ti", "Ti", "Ti", "Ti", "Ti", "Ti", "Ti", "Ti", "Ti", "Ti", "Ti", "Ti", "Ti", "Ti", "Ti", "Ti", "Ti", "Ti", "Ti", "Ti", "Ti", "Ti", "Ti", "Ti", "Ti", "Ti", "Ti", "Ti", "Ti", "Ti", "Ti", "Ti", "Ti", "Ti", "Ti", "Ti", "Ti", "Ti", "Ti", "Ti", "Ti", "Ti", "Ti", "Ti", "Ti", "Ti", "Ti", "Ti", "Ti", "Ti", "Ti", "Ti", "Ti", "Ti", "Ti", "Ti", "Ti", "Ti", "Ti", "Ti", "Ti", "Ti", "Ti", "Ti", "Ti", "Ti", "Ti"], "cell": [[11.7404, 0.0, 0.0], [-5.8702, 10.167485, 0.0], [0.0, 0.0, 13.9107]], "positions": [[0.000944, 0.003896, 0.004883], [0.000944, 1.662777, 2.303555], [0.000944, 0.003896, 4.609519], [0.000944, 1.697896, 6.960233], [0.000944, 0.003896, 9.310947], [0.000944, 1.662777, 11.616911], [-1.47517, 2.499359, 0.004883], [-1.462467, 4.23057, 2.316897], [-1.456552, 2.544091, 4.636009], [-1.468744, 4.241668, 6.960233], [-1.456552, 2.544091, 9.284457], [-1.462467, 4.23057, 11.603569], [-2.937655, 5.085618, 0.004883], [-2.940554, 6.790693, 2.316897], [-2.935296, 5.08698, 4.634793], [-2.934082, 6.779708, 6.960233], [-2.935296, 5.08698, 9.285673], [-2.940554, 6.790693, 11.603569], [-4.446179, 7.645297, 0.004883], [-4.432623, 9.341941, 2.303555], [-4.398131, 7.639055, 4.636009], [-4.402209, 9.324381, 6.960233], [-4.398131, 7.639055, 9.284457], [-4.432623, 9.341941, 11.616911], [2.900135, 0.034517, 0.004883], [2.971866, 1.719158, 2.351964], [2.929566, -0.003973, 4.636009], [2.927189, 1.693364, 6.960233], [2.929566, -0.003973, 9.284457], [2.971866, 1.719158, 11.568502], [1.477058, 2.499359, 0.004883], [1.464355, 4.23057, 2.316897], [1.45844, 2.544091, 4.636009], [1.470632, 4.241668, 6.960233], [1.45844, 2.544091, 9.284457], [1.464355, 4.23057, 11.603569], [0.000944, 5.071859, 0.004883], [0.000944, 6.782219, 2.305221], [0.000944, 5.092861, 4.638108], [0.000944, 6.782219, 6.960233], [0.000944, 5.092861, 9.282358], [0.000944, 6.782219, 11.615245], [-1.480271, 7.637399, 0.004883], [-1.477143, 9.325395, 2.316897], [-1.462083, 7.626898, 4.638108], [-1.464394, 9.325282, 6.960233], [-1.462083, 7.626898, 9.282358], [-1.477143, 9.325395, 11.603569], [5.871144, 0.007937, 0.004883], [5.871144, 1.708209, 2.327384], [5.871144, 0.005212, 4.634793], [5.871144, 1.692552, 6.960233], [5.871144, 0.005212, 9.285673], [5.871144, 1.708209, 11.593082], [4.410668, 2.549851, 0.004883], [4.412023, 4.235482, 2.327384], [4.405929, 2.547116, 4.654395], [4.398463, 4.243311, 6.960233], [4.405929, 2.547116, 9.266071], [4.412023, 4.235482, 11.593082], [2.939544, 5.085618, 0.004883], [2.942443, 6.790693, 2.316897], [2.937184, 5.08698, 4.634793], [2.93597, 6.779708, 6.960233], [2.937184, 5.08698, 9.285673], [2.942443, 6.790693, 11.603569], [1.482159, 7.637399, 0.004883], [1.479032, 9.325395, 2.316897], [1.463971, 7.626898, 4.638108], [1.466282, 9.325282, 6.960233], [1.463971, 7.626898, 9.282358], [1.479032, 9.325395, 11.603569], [8.842153, 0.034517, 0.004883], [8.770423, 1.719158, 2.351964], [8.812723, -0.003973, 4.636009], [8.8151, 1.693364, 6.960233], [8.812723, -0.003973, 9.284457], [8.770423, 1.719158, 11.568502], [7.331621, 2.549851, 0.004883], [7.330266, 4.235482, 2.327384], [7.336359, 2.547116, 4.654395], [7.343825, 4.243311, 6.960233], [7.336359, 2.547116, 9.266071], [7.330266, 4.235482, 11.593082], [5.871144, 5.079471, 0.004883], [5.871144, 6.740856, 2.351964], [5.871144, 5.084942, 4.654395], [5.871144, 6.792445, 6.960233], [5.871144, 5.084942, 9.266071], [5.871144, 6.740856, 11.568502], [4.448067, 7.645297, 0.004883], [4.434511, 9.341941, 2.303555], [4.400019, 7.639055, 4.636009], [4.404097, 9.324381, 6.960233], [4.400019, 7.639055, 9.284457], [4.434511, 9.341941, 11.616911]]}}, {"cell": "close-packed stack, pure, with no fault", "k_mesh": [15, 15, 6], "energy_eV": -60104.81700104462, "stress_GPa": [[-0.0911, -0.0, 0.0], [-0.0, -0.0911, 0.0], [0.0, 0.0, -0.0926]], "total_site_moment_bohr_magnetons": 0.0, "start_made_by": "the ideal lattice", "start_angstrom": {"symbols": ["Ti", "Ti", "Ti", "Ti", "Ti", "Ti", "Ti", "Ti", "Ti", "Ti", "Ti", "Ti", "Ti", "Ti", "Ti", "Ti", "Ti", "Ti", "Ti", "Ti", "Ti", "Ti", "Ti", "Ti"], "cell": [[5.87, 0.0, 0.0], [2.935, 5.083569, 0.0], [0.0, 0.0, 13.911]], "positions": [[0.0, 0.0, 0.0], [7.3375, 4.236308, 2.3185], [1.4675, 2.541785, 0.0], [5.87, 1.694523, 2.3185], [2.935, 0.0, 0.0], [4.4025, 4.236308, 2.3185], [4.4025, 2.541785, 0.0], [2.935, 1.694523, 2.3185], [0.0, 0.0, 4.637], [7.3375, 4.236308, 6.9555], [1.4675, 2.541785, 4.637], [5.87, 1.694523, 6.9555], [2.935, 0.0, 4.637], [4.4025, 4.236308, 6.9555], [4.4025, 2.541785, 4.637], [2.935, 1.694523, 6.9555], [0.0, 0.0, 9.274], [7.3375, 4.236308, 11.5925], [1.4675, 2.541785, 9.274], [5.87, 1.694523, 11.5925], [2.935, 0.0, 9.274], [4.4025, 4.236308, 11.5925], [4.4025, 2.541785, 9.274], [2.935, 1.694523, 11.5925]]}, "relaxed_by_dft_angstrom": {"symbols": ["Ti", "Ti", "Ti", "Ti", "Ti", "Ti", "Ti", "Ti", "Ti", "Ti", "Ti", "Ti", "Ti", "Ti", "Ti", "Ti", "Ti", "Ti", "Ti", "Ti", "Ti", "Ti", "Ti", "Ti"], "cell": [[5.87, 0.0, 0.0], [2.935, 5.083569, 0.0], [0.0, 0.0, 13.911]], "positions": [[-0.0, 0.0, 0.0], [7.3375, 4.236308, 2.3185], [1.4675, 2.541785, 0.0], [5.87, 1.694523, 2.3185], [2.935, 0.0, 0.0], [4.4025, 4.236308, 2.3185], [4.4025, 2.541785, 0.0], [2.935, 1.694523, 2.3185], [-0.0, 0.0, 4.637], [7.3375, 4.236308, 6.9555], [1.4675, 2.541785, 4.637], [5.87, 1.694523, 6.9555], [2.935, 0.0, 4.637], [4.4025, 4.236308, 6.9555], [4.4025, 2.541785, 4.637], [2.935, 1.694523, 6.9555], [-0.0, 0.0, 9.274], [7.3375, 4.236308, 11.5925], [1.4675, 2.541785, 9.274], [5.87, 1.694523, 11.5925], [2.935, 0.0, 9.274], [4.4025, 4.236308, 11.5925], [4.4025, 2.541785, 9.274], [2.935, 1.694523, 11.5925]]}}, {"cell": "close-packed stack, pure, with a fault", "k_mesh": [15, 15, 6], "energy_eV": -60104.166062664975, "stress_GPa": [[0.0061, 0.0, -0.0003], [0.0, 0.0061, 0.0002], [-0.0003, 0.0002, -1.2946]], "total_site_moment_bohr_magnetons": 0.0, "start_made_by": "the ideal lattice", "start_angstrom": {"symbols": ["Ti", "Ti", "Ti", "Ti", "Ti", "Ti", "Ti", "Ti", "Ti", "Ti", "Ti", "Ti", "Ti", "Ti", "Ti", "Ti", "Ti", "Ti", "Ti", "Ti", "Ti", "Ti", "Ti", "Ti"], "cell": [[5.87, 0.0, 0.0], [2.935, 5.083569, 0.0], [-1.4675, 0.847262, 13.911]], "positions": [[0.0, 0.0, 0.0], [7.3375, 4.236308, 2.3185], [1.4675, 2.541785, 0.0], [5.87, 1.694523, 2.3185], [2.935, 0.0, 0.0], [4.4025, 4.236308, 2.3185], [4.4025, 2.541785, 0.0], [2.935, 1.694523, 2.3185], [2.935, 5.083569, 4.637], [1.4675, 4.236308, 6.9555], [1.4675, 2.541785, 4.637], [-0.0, 1.694523, 6.9555], [5.87, 5.083569, 4.637], [4.4025, 4.236308, 6.9555], [4.4025, 2.541785, 4.637], [2.935, 1.694523, 6.9555], [2.935, 5.083569, 9.274], [1.4675, 4.236308, 11.5925], [1.4675, 2.541785, 9.274], [-0.0, 1.694523, 11.5925], [5.87, 5.083569, 9.274], [4.4025, 4.236308, 11.5925], [4.4025, 2.541785, 9.274], [2.935, 1.694523, 11.5925]]}, "relaxed_by_dft_angstrom": {"symbols": ["Ti", "Ti", "Ti", "Ti", "Ti", "Ti", "Ti", "Ti", "Ti", "Ti", "Ti", "Ti", "Ti", "Ti", "Ti", "Ti", "Ti", "Ti", "Ti", "Ti", "Ti", "Ti", "Ti", "Ti"], "cell": [[5.87, 0.0, 0.0], [2.935, 5.083569, 0.0], [-1.4675, 0.847262, 13.911]], "positions": [[0.000113, -6.5e-05, 0.008602], [7.337815, 4.236126, 2.331054], [1.467613, 2.541719, 0.008602], [5.870315, 1.694342, 2.331054], [2.935113, -6.5e-05, 0.008602], [4.402815, 4.236126, 2.331054], [4.402613, 2.541719, 0.008602], [2.935315, 1.694342, 2.331054], [2.935317, 5.083386, 4.650367], [1.467183, 4.236491, 6.942133], [1.467817, 2.541601, 4.650367], [-0.000317, 1.694707, 6.942133], [5.870317, 5.083386, 4.650367], [4.402183, 4.236491, 6.942133], [4.402817, 2.541601, 4.650367], [2.934683, 1.694707, 6.942133], [2.934685, 5.083751, 9.261446], [1.467387, 4.236373, 11.583898], [1.467185, 2.541966, 9.261446], [-0.000113, 1.694589, 11.583898], [5.869685, 5.083751, 9.261446], [4.402387, 4.236373, 11.583898], [4.402185, 2.541966, 9.261446], [2.934887, 1.694589, 11.583898]]}}, {"cell": "close-packed stack, one Ga, with no fault", "k_mesh": [15, 15, 6], "energy_eV": -61391.83922547525, "stress_GPa": [[0.0157, -0.0, -0.0], [-0.0, 0.0157, -0.0], [-0.0, -0.0, -0.2713]], "total_site_moment_bohr_magnetons": 0.0, "start_made_by": "the ideal lattice", "start_angstrom": {"symbols": ["Ga", "Ti", "Ti", "Ti", "Ti", "Ti", "Ti", "Ti", "Ti", "Ti", "Ti", "Ti", "Ti", "Ti", "Ti", "Ti", "Ti", "Ti", "Ti", "Ti", "Ti", "Ti", "Ti", "Ti"], "cell": [[5.852, 0.0, 0.0], [2.926, 5.067981, 0.0], [0.0, 0.0, 13.869]], "positions": [[0.0, 0.0, 0.0], [7.315, 4.223317, 2.3115], [1.463, 2.53399, 0.0], [5.852, 1.689327, 2.3115], [2.926, 0.0, 0.0], [4.389, 4.223317, 2.3115], [4.389, 2.53399, 0.0], [2.926, 1.689327, 2.3115], [0.0, 0.0, 4.623], [7.315, 4.223317, 6.9345], [1.463, 2.53399, 4.623], [5.852, 1.689327, 6.9345], [2.926, 0.0, 4.623], [4.389, 4.223317, 6.9345], [4.389, 2.53399, 4.623], [2.926, 1.689327, 6.9345], [0.0, 0.0, 9.246], [7.315, 4.223317, 11.5575], [1.463, 2.53399, 9.246], [5.852, 1.689327, 11.5575], [2.926, 0.0, 9.246], [4.389, 4.223317, 11.5575], [4.389, 2.53399, 9.246], [2.926, 1.689327, 11.5575]]}, "relaxed_by_dft_angstrom": {"symbols": ["Ga", "Ti", "Ti", "Ti", "Ti", "Ti", "Ti", "Ti", "Ti", "Ti", "Ti", "Ti", "Ti", "Ti", "Ti", "Ti", "Ti", "Ti", "Ti", "Ti", "Ti", "Ti", "Ti", "Ti"], "cell": [[5.852, 0.0, 0.0], [2.926, 5.067981, 0.0], [0.0, 0.0, 13.869]], "positions": [[-0.0, -0.0, -0.0], [7.331135, 4.232633, 2.276638], [1.500946, 2.512082, 0.0], [5.852, 1.670696, 2.276638], [2.926, 0.043816, 0.0], [4.372865, 4.232633, 2.276638], [4.351054, 2.512082, -0.0], [2.926, 1.689327, 2.38196], [-0.0, -0.0, 4.566335], [7.322014, 4.227367, 6.9345], [1.449003, 2.542072, 4.619973], [5.852, 1.681227, 6.9345], [2.926, -0.016163, 4.619973], [4.381986, 4.227367, 6.9345], [4.402997, 2.542072, 4.619973], [2.926, 1.689327, 6.9345], [-0.0, -0.0, 9.302665], [7.331135, 4.232633, 11.592362], [1.449003, 2.542072, 9.249027], [5.852, 1.670696, 11.592362], [2.926, -0.016163, 9.249027], [4.372865, 4.232633, 11.592362], [4.402997, 2.542072, 9.249027], [2.926, 1.689327, 11.48704]]}}, {"cell": "close-packed stack, one Ga in layer 1 from a fault", "k_mesh": [15, 15, 6], "energy_eV": -61391.45155576248, "stress_GPa": [[0.4236, 0.0068, -0.0248], [0.0068, 0.4315, 0.0143], [-0.0248, 0.0143, -1.3085]], "total_site_moment_bohr_magnetons": 0.0, "start_made_by": "the ideal lattice", "start_angstrom": {"symbols": ["Ga", "Ti", "Ti", "Ti", "Ti", "Ti", "Ti", "Ti", "Ti", "Ti", "Ti", "Ti", "Ti", "Ti", "Ti", "Ti", "Ti", "Ti", "Ti", "Ti", "Ti", "Ti", "Ti", "Ti"], "cell": [[5.852, 0.0, 0.0], [2.926, 5.067981, 0.0], [-1.463, 0.844663, 13.869]], "positions": [[0.0, 0.0, 0.0], [7.315, 4.223317, 2.3115], [1.463, 2.53399, 0.0], [5.852, 1.689327, 2.3115], [2.926, 0.0, 0.0], [4.389, 4.223317, 2.3115], [4.389, 2.53399, 0.0], [2.926, 1.689327, 2.3115], [2.926, 5.067981, 4.623], [1.463, 4.223317, 6.9345], [1.463, 2.53399, 4.623], [0.0, 1.689327, 6.9345], [5.852, 5.067981, 4.623], [4.389, 4.223317, 6.9345], [4.389, 2.53399, 4.623], [2.926, 1.689327, 6.9345], [2.926, 5.067981, 9.246], [1.463, 4.223317, 11.5575], [1.463, 2.53399, 9.246], [0.0, 1.689327, 11.5575], [5.852, 5.067981, 9.246], [4.389, 4.223317, 11.5575], [4.389, 2.53399, 9.246], [2.926, 1.689327, 11.5575]]}, "relaxed_by_dft_angstrom": {"symbols": ["Ga", "Ti", "Ti", "Ti", "Ti", "Ti", "Ti", "Ti", "Ti", "Ti", "Ti", "Ti", "Ti", "Ti", "Ti", "Ti", "Ti", "Ti", "Ti", "Ti", "Ti", "Ti", "Ti", "Ti"], "cell": [[5.852, 0.0, 0.0], [2.926, 5.067981, 0.0], [-1.463, 0.844663, 13.869]], "positions": [[-0.000412, 0.000238, -0.022859], [7.335092, 4.231867, 2.285418], [1.475068, 2.527023, 0.026406], [5.854642, 1.667652, 2.285418], [2.925846, 0.011454, 0.025354], [4.370887, 4.233775, 2.278077], [4.379004, 2.528397, 0.025354], [2.926004, 1.689325, 2.427695], [2.927591, 5.067062, 4.551449], [1.468134, 4.225046, 6.920322], [1.447416, 2.542988, 4.642883], [0.00107, 1.684016, 6.920322], [5.851816, 5.050097, 4.632046], [4.384391, 4.225978, 6.892902], [4.404395, 2.543092, 4.632046], [2.923535, 1.69075, 6.948816], [2.908375, 5.078156, 9.237193], [1.463524, 4.221836, 11.580729], [1.462457, 2.534303, 9.301128], [0.001544, 1.689613, 11.580729], [5.870151, 5.080633, 9.247702], [4.387406, 4.224237, 11.432862], [4.387119, 2.511944, 9.247702], [2.920945, 1.692245, 11.590308]]}}, {"cell": "close-packed stack, one Ga in layer 2 from a fault", "k_mesh": [15, 15, 6], "energy_eV": -61391.38472849024, "stress_GPa": [[0.1989, 0.0067, 0.0004], [0.0067, 0.2067, -0.0003], [0.0004, -0.0003, -1.2701]], "total_site_moment_bohr_magnetons": 0.0, "start_made_by": "the ideal lattice", "start_angstrom": {"symbols": ["Ti", "Ga", "Ti", "Ti", "Ti", "Ti", "Ti", "Ti", "Ti", "Ti", "Ti", "Ti", "Ti", "Ti", "Ti", "Ti", "Ti", "Ti", "Ti", "Ti", "Ti", "Ti", "Ti", "Ti"], "cell": [[5.852, 0.0, 0.0], [2.926, 5.067981, 0.0], [-1.463, 0.844663, 13.869]], "positions": [[0.0, 0.0, 0.0], [7.315, 4.223317, 2.3115], [1.463, 2.53399, 0.0], [5.852, 1.689327, 2.3115], [2.926, 0.0, 0.0], [4.389, 4.223317, 2.3115], [4.389, 2.53399, 0.0], [2.926, 1.689327, 2.3115], [2.926, 5.067981, 4.623], [1.463, 4.223317, 6.9345], [1.463, 2.53399, 4.623], [0.0, 1.689327, 6.9345], [5.852, 5.067981, 4.623], [4.389, 4.223317, 6.9345], [4.389, 2.53399, 4.623], [2.926, 1.689327, 6.9345], [2.926, 5.067981, 9.246], [1.463, 4.223317, 11.5575], [1.463, 2.53399, 9.246], [0.0, 1.689327, 11.5575], [5.852, 5.067981, 9.246], [4.389, 4.223317, 11.5575], [4.389, 2.53399, 9.246], [2.926, 1.689327, 11.5575]]}, "relaxed_by_dft_angstrom": {"symbols": ["Ti", "Ga", "Ti", "Ti", "Ti", "Ti", "Ti", "Ti", "Ti", "Ti", "Ti", "Ti", "Ti", "Ti", "Ti", "Ti", "Ti", "Ti", "Ti", "Ti", "Ti", "Ti", "Ti", "Ti"], "cell": [[5.852, 0.0, 0.0], [2.926, 5.067981, 0.0], [-1.463, 0.844663, 13.869]], "positions": [[-0.007595, -0.0054, 0.039875], [7.315532, 4.22301, 2.300212], [1.463879, 2.543268, 0.039875], [5.80834, 1.714534, 2.335457], [2.935273, -0.005354, 0.040195], [4.389415, 4.173139, 2.333444], [4.388302, 2.534393, -0.066498], [2.969663, 1.714056, 2.333444], [2.906172, 5.057613, 4.595387], [1.464562, 4.222415, 6.859976], [1.462065, 2.556345, 4.595387], [0.013764, 1.68138, 6.929928], [5.870766, 5.057146, 4.592329], [4.385681, 4.238338, 6.919011], [4.388926, 2.534033, 4.704102], [2.911333, 1.68469, 6.919011], [2.922474, 5.075076, 9.235838], [1.448075, 4.231934, 11.544727], [1.455092, 2.533496, 9.235838], [-0.000448, 1.689585, 11.63355], [5.854457, 5.066562, 9.215505], [4.4041, 4.229332, 11.551932], [4.39783, 2.528892, 9.24954], [2.928341, 1.673242, 11.551932]]}}, {"cell": "close-packed stack, one Ga in layer 3 from a fault", "k_mesh": [15, 15, 6], "energy_eV": -61391.19892818372, "stress_GPa": [[0.1102, -0.0031, -0.0088], [-0.0031, 0.1066, 0.0051], [-0.0088, 0.0051, -1.4399]], "total_site_moment_bohr_magnetons": 0.0, "start_made_by": "the ideal lattice", "start_angstrom": {"symbols": ["Ti", "Ti", "Ti", "Ti", "Ti", "Ti", "Ti", "Ti", "Ga", "Ti", "Ti", "Ti", "Ti", "Ti", "Ti", "Ti", "Ti", "Ti", "Ti", "Ti", "Ti", "Ti", "Ti", "Ti"], "cell": [[5.852, 0.0, 0.0], [2.926, 5.067981, 0.0], [-1.463, 0.844663, 13.869]], "positions": [[0.0, 0.0, 0.0], [7.315, 4.223317, 2.3115], [1.463, 2.53399, 0.0], [5.852, 1.689327, 2.3115], [2.926, 0.0, 0.0], [4.389, 4.223317, 2.3115], [4.389, 2.53399, 0.0], [2.926, 1.689327, 2.3115], [2.926, 5.067981, 4.623], [1.463, 4.223317, 6.9345], [1.463, 2.53399, 4.623], [0.0, 1.689327, 6.9345], [5.852, 5.067981, 4.623], [4.389, 4.223317, 6.9345], [4.389, 2.53399, 4.623], [2.926, 1.689327, 6.9345], [2.926, 5.067981, 9.246], [1.463, 4.223317, 11.5575], [1.463, 2.53399, 9.246], [0.0, 1.689327, 11.5575], [5.852, 5.067981, 9.246], [4.389, 4.223317, 11.5575], [4.389, 2.53399, 9.246], [2.926, 1.689327, 11.5575]]}, "relaxed_by_dft_angstrom": {"symbols": ["Ti", "Ti", "Ti", "Ti", "Ti", "Ti", "Ti", "Ti", "Ga", "Ti", "Ti", "Ti", "Ti", "Ti", "Ti", "Ti", "Ti", "Ti", "Ti", "Ti", "Ti", "Ti", "Ti", "Ti"], "cell": [[5.852, 0.0, 0.0], [2.926, 5.067981, 0.0], [-1.463, 0.844663, 13.869]], "positions": [[-0.00069, 0.000399, 0.078491], [7.333362, 4.23144, 2.357832], [1.4495, 2.541785, 0.00036], [5.854147, 1.669364, 2.357832], [2.926135, -0.015127, 0.00546], [4.371251, 4.233564, 2.358166], [4.402168, 2.541437, 0.00546], [2.92448, 1.690205, 2.255004], [2.924732, 5.068713, 4.624945], [1.482402, 4.232178, 6.889222], [1.502019, 2.511463, 4.634807], [0.002028, 1.668093, 6.889222], [5.851364, 5.112884, 4.633965], [4.370355, 4.234082, 6.885428], [4.349794, 2.512089, 4.633965], [2.925037, 1.689882, 6.99672], [2.923234, 5.069577, 9.171997], [1.466871, 4.232496, 11.55207], [1.448363, 2.542441, 9.241734], [-0.006014, 1.681385, 11.55207], [5.855285, 5.053716, 9.233104], [4.385349, 4.225425, 11.52412], [4.402996, 2.538277, 9.233104], [2.931831, 1.68596, 11.574923]]}}], "run_times": ["r²SCAN lattice constants in the DFT code (2 atoms): 86 s on 16 vCPUs (Intel Xeon).", "r²SCAN equation of state in the DFT code (2 atoms): 23 s on 16 vCPUs (Intel Xeon).", "vibrations with the learned potential PET-MAD (96 atoms): 45 s on 16 vCPUs (AMD EPYC).", "search for sites, and vibrations, with the learned potential PET-MAD (96 atoms): 77 s on 16 vCPUs (Intel Xeon).", "r²SCAN relaxation, 4 runs (24 to 96 atoms): 23 to 311 s each on 16 vCPUs (AMD EPYC).", "r²SCAN relaxation, 4 runs (24 atoms): 325 to 527 s each on 60 vCPUs (AMD EPYC).", "search for states of lower symmetry with the learned potential PET-MAD (24 atoms): 19 s on 16 vCPUs (Intel Xeon)."]}